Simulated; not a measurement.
{"formula": "Mo2Fe3Si", "space_group": "P6_3/mmc", "property": "relaxed structure and formation energy", "method": {"name": "r²SCAN", "program": "dft", "known_error": "On magnetic metals in our tests, it missed measured formation enthalpies by 0.08 eV per atom and volumes by 2% on average. Its competing phases and elements may have used any of our builds. Put on one zero, their energies agreed within 0.13 meV per atom in nine of ten, but about one magnetic run in fifty ended in another state."}, "notes": ["A learned potential took the relaxation's first steps, and DFT finished it. No distortion of lower symmetry was looked for, except any that an order of spins or orbitals brings, so the crystal may be unstable against one.", "The hull is built from a list of measured and predicted phases of these elements, in the same method. Most of those were relaxed by a learned potential and then loosely by DFT, which in a few left the potential's cell as it was.", "In our tests the cohesive energies of 22 transition metals missed by 0.4 eV per atom on average, and a compound carries its elements' errors in proportion.", "The states at the Fermi level are averaged over about 0.1 eV.", "The formation energy is relative to bcc Mo, ferromagnetic bcc Fe and diamond Si.", "Our list of phases has no other structure of this formula, so none was compared.", "r²SCAN puts the magnetic metals Cr, Fe and Co too low in energy beside many of their compounds, so one that has been made can seem unstable, most of all where that element is among its competing phases. In our tests, the formation energies of CoSb, Co₂P, Zr₂Co, HfCo₂, FeGe, FeSi and Cr₃Si lay about 0.1 to 0.2 eV per atom above measured ones, but those of Pt's alloys with Cr or Fe (CrPt₃, FePt, FePt₃ and Fe₃Pt) lay about as far below.", "r²SCAN can give a metal moments that are too large, or that the real one lacks, and can choose the wrong order."], "values": {"formation_energy_eV_per_atom": -0.182, "energy_above_hull_meV_per_atom": 23, "cohesive_energy_eV_per_atom": 5.17, "band_gap_eV": 0.0, "states_at_fermi_level_per_eV_per_atom": 0.5, "unenhanced_sommerfeld_coefficient_mJ_per_K2_per_mol_of_atoms": 1.19, "density_g_per_cm3": 8.44, "volume_Å3_per_atom": 12.71, "magnetic_order": "ferromagnetic", "kind_of_order_is_decided_in_this_method": true, "net_moment_μB_per_formula_unit": 7.38, "dimensions_of_bonding": 3, "is_polar": false, "nearest_neighbours_Å": {"Fe–Fe": 2.32, "Fe–Si": 2.41, "Mo–Si": 2.78}, "neighbours": {"Mo": "3 Si at 2.78 Å, 9 Fe (6 at 2.78 and 3 at 2.81 Å) and 4 Mo (3 at 2.91 and 1 at 2.93 Å)", "Fe": "4 Fe (2 at 2.32 and 2 at 2.41 Å), 2 Si at 2.41 Å and 6 Mo (4 at 2.78 and 2 at 2.81 Å) [icosahedron]", "Si": "6 Fe at 2.41 Å and 6 Mo at 2.78 Å [icosahedron]"}, "shortest_distances_of_other_pairs_Å": {"Si–Si": 3.93}, "lowest_mixture_of_other_formulas": [{"formula": "Mo3Si", "space_group": "Pm-3n", "share_of_atoms": 0.444, "formation_energy_eV_per_atom": -0.329, "structure_is_from": "the Materials Project"}, {"formula": "Fe10Si", "space_group": "C2/m", "share_of_atoms": 0.306, "formation_energy_eV_per_atom": -0.097, "structure_is_by_analogy": true}, {"formula": "Fe8Si", "space_group": "C2/m", "share_of_atoms": 0.25, "formation_energy_eV_per_atom": -0.115, "structure_is_from": "our own calculations"}], "energy_above_that_mixture_meV_per_atom": 23}, "structure": {"cell": {"a": 4.73, "c": 7.867}, "sites": [["Mo", "4f", "1/3", "2/3", 0.0635], ["Fe", "6h", 0.8302, 0.6604, 0.25], ["Si", "2a", 0, 0, 0]], "relaxed_in": "r²SCAN", "before_relaxation": {"source": "a calculated one, made by putting other elements into a structure from the Materials Project or the Crystallography Open Database and relaxing it with the learned potential PET-OMat", "space_group": "P6_3/mmc", "cell": {"a": 4.737, "c": 7.644}, "sites": [["Mo", "4f", "1/3", "2/3", 0.0641], ["Fe", "6h", 0.8287, 0.6574, 0.25], ["Si", "2a", 0, 0, 0]]}}, "notes_on_the_results": {"notes": ["The relaxed crystal is itself among the listed phases, one built by analogy with a form of Mo₂Ni₃Si."]}, "run_times": {"relaxation_and_ground_state": ["r²SCAN single point, 10 runs: from 6 s (12 atoms, 75 k-points, spin-polarised) to 96 s (12 atoms, 968 k-points, spin-polarised) on 4 vCPUs, summing to 6.0 min.", "r²SCAN single point, 5 runs (spin-polarised): from 11 s (12 atoms, 405 k-points, light settings) to 30 s (24 atoms, 250 k-points, light settings) on 16 vCPUs (AMD EPYC), summing to 88 s.", "r²SCAN single point, 2 runs (24 atoms, 250 k-points, spin-polarised, light settings): 3 to 4 s each on one H100 GPU.", "r²SCAN relaxation, 3 runs (12 atoms, 320 k-points, spin-polarised): from 38 s (6 steps) to 1.9 min (7 steps) on 4 vCPUs, summing to 3.3 min.", "r²SCAN relaxation (24 atoms, 192 k-points, spin-polarised, 5 steps): 4 s on one H100 GPU.", "r²SCAN single point with band energies (12 atoms, 968 k-points, bands at 138 k-points, spin-polarised): 15 s on 16 vCPUs (AMD EPYC).", "Together these used 65 vCPU-minutes and 11 s of an H100."]}}